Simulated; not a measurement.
{"property": "capture of carriers at a defect's level", "host": "Hf₀.₅Zr₀.₅O₂ in hafnia's polar orthorhombic form, with Hf and Zr in alternate (001) planes", "formula": "HfZrO4", "space_group": "Pc", "defect": "Al on a site of Hf next to Si on a site of Hf", "symbol": "Al_Hf–Si_Hf", "level": "(+1/0)", "method": "Every value is calculated by DFT, and not measured, in our plane-wave PAW DFT code. Each is under its method's name: the screened hybrid HSE06; DD-r²SCAN, which is r²SCAN with a share of 1/ε∞ = 0.205 of unscreened exact exchange; the middle-range hybrid HISS; or plain r²SCAN, whose gap is too narrow. The cell has 144 sites, on r²SCAN's lattice, with one mean-value k-point and smooth cutoffs centred on 510 eV (HSE06 and HISS) and 540 eV (DD-r²SCAN and r²SCAN). Each charge's start came from a search of many sites, shapes and spins in r²SCAN and HSE06, on an earlier build. HSE06 relaxed those starts. To find two states that a downhill path joins, one charge's structure is then given the other charge and relaxed. Each method relaxed both states at those spins, and followed each along the line through the minima, with closed shells kept unpolarised. Lower electronic states were searched for at both minima's structures, and not at the other points. The points take a looser SCF tolerance than the default, which moved a test's energy by under 0.2 meV. Where the carrier leaves its orbital on the defect, the difference of the two curves is extended as a straight line. Levels have Kumagai and Oba's correction (Phys. Rev. B 89, 195205), and count from that method's own band edges. The ions beyond the cell are added, as a second vibration that a point charge displaces, to the relaxation energies, Huang–Rhys factors, light, barriers and cross-sections. Cross-sections follow Alkauskas, Yan and Van de Walle (Phys. Rev. B 90, 075202), on each method's anharmonic curves. All take HSE06's electron–phonon coupling with the bands within 26 meV of the edge, uncorrected for the cell's charge, and a point charge's Sommerfeld factor at HSE06's harmonic mean mass. That analysis is by our own code. There is no spin–orbit coupling, dispersion term, vibrational entropy or narrowing of the gap by vibrations.", "lab_check": {"result": "This kind missed most of the marks that were set before it was compared with measurements. Only its levels passed. The figures are HSE06's, mostly for Si, Ge and GaN, and no gate oxide or silicon nitride was checked.", "levels": "Passed in HSE06 and DD-r²SCAN, and missed in the other two. 55 of 57 were found, and missed by 0.13 eV on average (10% of the gap), and by up to 0.67. DD-r²SCAN's missed by 0.13, HISS's by 0.18 and r²SCAN's by 0.28. Differences within a host missed by 0.14 eV, which is 90% of their mean size, though those over 0.2 eV had the right sign in 93% of pairs. The only three in oxides (Ga₂O₃ and ZnO) were all about 0.4 eV too shallow (34 to 71% of their depth). HSE06's gaps of GaN and AlN are 8% too narrow, and the other hybrids' 5 to 16% too wide. Oxides' gaps may be further off.", "relaxation_energies": "Missed. 20 were too large by 0.17 eV on average (53% of the measured mean), as an offset and not a factor, and the other hybrids' were larger still. In GaN about 0.07 eV of that comes from how the measured ones are defined. Changes within a host were good to 28%, and those over 0.1 eV had the right sign in 96% of pairs. Ten phonon energies were 37% too low, largely as they leave out the ions beyond the cell.", "light": "Missed. All 16 energies were too low, by 0.45 eV on average (17%; DD-r²SCAN's missed by 12% and HISS's by 11%) and by up to 1.3 in ZnO, though changes over 0.2 eV within a host all had the right sign. Ten widths in GaN were within 11% on average, but their order was unreliable.", "cross_sections": "Missed badly. 30 of 44 got a value. The 16 that release under three times their relaxation energy were off by a median factor of 10, and by up to 10⁵. The other 14 were off by a median factor of about 6,000, and by up to 10¹⁰ or more, nearly all too low, as were all 7 at attractive centres.", "barriers": "Missed. The cross-sections' own had a value for only 11, which missed by 0.02 eV on average, or as much as their size. Of the 16 classical barriers on the curves, 8 were under 0.1 eV, and the rest were 0.12 to 2.3 eV. So a high barrier or a small cross-section here doesn't show that the real capture is slow."}, "known_error": "A random sample, of 69 levels of 25 defects, was repeated in HSE06 in a cell about twice as large, at one k-point. In gaps over 2 eV the levels moved by 0.3% of the gap on average, the relaxation energies by 1.5% of their mean and the barriers by 5% of theirs. In narrower gaps those were 1.3%, 7% and 27%, the last mostly in a few cases. Cross-sections typically moved under twofold, but at worst by over 10⁵ (in Ge). By the later, fuller set of those repeats, about one in nine distances between the minima, and one in seven Huang–Rhys factors, moved by 10% or more. Searching 26 crossings in all coordinates changed their barriers by about 20% of their mean, and lowered 5 by over 0.1 eV. In a small cell, VASP's HSE06 repeated 172 sums of the two relaxation energies to 0.3% of their mean in the wider gaps, and to 0.5% in the narrower. In one more it ended in another electronic state, and was 55% higher. A barrier that rests on an extended curve is rough. Searching 61 defects again, with three times the random moves, found a lower state at 7 of their 183 stable charges (4%).", "definitions": "Q is the mass-weighted distance along the straight line from the higher charge's minimum (x = 0) to the lower's (x = 1). A charge's relaxation energy is its energy at the other's structure above its own minimum. Its phonon energy is from the cell's curvature along Q about that minimum, and its Huang–Rhys factor counts the phonons in its relaxation. A barrier on the curves is the least classical energy at which the two states meet, with the carrier at its band's edge. Tunnelling or a crossing off the line can make a real activation energy far lower, and a repulsive centre's field adds to it. Marcus's is (released − λ)²/4λ, for the mean relaxation energy λ, where the two are within twofold. A capture is inverted if it releases more than the final charge's relaxation energy. Light's energies are vertical ones, between the level and that band's edge. They're given where they lie in the gap and both charges keep the carrier on the defect, and don't show that it glows. A width is at half height, for a Gaussian. It takes one vibration along the line for all those in the cell, and so is narrower than they would give wherever soft and stiff ones both take part. A cross-section is for direct capture by many phonons alone, into one final structure, and is the coefficient over √(3kT/m), with the density-of-states mass. It leaves out capture through excited or hydrogen-like states, other vibrations, Auger capture and light, so a real one can be far larger. The carrier is taken to be in its band, though many oxides trap holes by themselves. A host's atom between the sites, with an empty site beside it, has sometimes just swung aside by about 1 Å, with its bonds whole. A small v is a vacancy.", "notes_with_values_in_HSE06_unless_they_name_another_method": ["In this host HSE06 traps a hole with no defect, about 0.35 eV from its band's edge. So a defect binds one only by as much as its level is deeper than that.", "Some of these results are doubtful; see the notes after them."], "band_gap_eV": {"HSE06": 5.62, "DD-r²SCAN": 6.33, "HISS": 6.49, "r²SCAN": 4.47}, "level_above_valence_band_eV": {"HSE06": 1.12, "DD-r²SCAN": 1.55, "HISS": 1.67, "r²SCAN": 0.49}, "distance_between_the_minima_u½Å": {"HSE06": 2.71, "DD-r²SCAN": 2.79, "HISS": 2.89, "r²SCAN": 2.38}, "longest_move_of_an_atom_Å": {"HSE06": 0.2, "DD-r²SCAN": 0.17, "HISS": 0.19, "r²SCAN": 0.19}, "part_of_each_relaxation_energy_from_ions_beyond_the_cell_eV": 0.29, "states": [{"charge": 1, "net_spin_μB": 2, "structure_in_HSE06": "One Al lies 0.33 Å from a 7-fold site of Hf, with 6 O at 1.86 to 2.31 Å. One Si lies 0.32 Å from a 7-fold site of Hf, with 4 O at 1.65 to 1.69 Å. Those two atoms are 4.13 Å apart.", "relaxation_is_a_rough_one_from_an_extended_curve_in": "r²SCAN", "relaxation_energy_eV": {"HSE06": 1.15, "DD-r²SCAN": 1.26, "HISS": 1.46, "r²SCAN": 0.94}, "phonon_energy_meV": {"HSE06": 32, "DD-r²SCAN": 33, "HISS": 34, "r²SCAN": 31}, "Huang_Rhys_factor": {"HSE06": 30.0, "DD-r²SCAN": 33.0, "HISS": 38.0, "r²SCAN": 25.0}}, {"charge": 0, "net_spin_μB": 1, "structure_in_HSE06": "One Al lies on a 7-fold site of Hf, with 6 O at 1.90 to 2.15 Å. One Si lies on a 7-fold site of Hf, with 4 O at 1.67 to 1.70 Å. Those two atoms are 3.99 Å apart.", "relaxation_energy_eV": {"HSE06": 1.47, "DD-r²SCAN": 1.53, "HISS": 1.64, "r²SCAN": 1.08}, "phonon_energy_meV": {"HSE06": 39, "DD-r²SCAN": 39, "HISS": 39, "r²SCAN": 39}, "Huang_Rhys_factor": {"HSE06": 34.0, "DD-r²SCAN": 35.0, "HISS": 38.0, "r²SCAN": 24.0}}], "electron_capture": {"reaction": "Al_Hf–Si_Hf(+1) + e⁻ → Al_Hf–Si_Hf(0)", "centre": "attractive", "energy_released_eV": {"HSE06": 4.5, "DD-r²SCAN": 4.79, "HISS": 4.82, "r²SCAN": 3.98}, "barrier_rests_on_an_extended_curve_in": "HSE06, DD-r²SCAN, HISS and r²SCAN", "barrier_on_the_curves_eV": {"r²SCAN": "over 2.5"}, "Marcus's_barrier_eV": {"HSE06": 1.95, "DD-r²SCAN": 2.06, "HISS": 1.73, "r²SCAN": 2.17}, "emitted_light_eV": {"HSE06": 3.03, "DD-r²SCAN": 3.26, "HISS": 3.18, "r²SCAN": 2.9}, "its_width_at_0_K_eV": {"HSE06": 0.6, "DD-r²SCAN": 0.61, "HISS": 0.63, "r²SCAN": 0.46}, "absorbed_light_that_frees_the_carrier_eV": {"DD-r²SCAN": 6.05, "HISS": 6.28}, "doubts_on_the_cross_section": "In HSE06 the capture releases over three times its relaxation energy, where one vibration gives far too little, and other routes usually take over. An attractive centre often captures much faster through its hydrogen-like states.", "direct_multiphonon_cross_section_at_300_K_cm²": {"HSE06": "under 1e-24", "DD-r²SCAN": "under 1e-24", "HISS": "under 1e-24", "r²SCAN": "under 1e-24"}, "in_HSE06": {"coupling_eV_per_u½Å": 0.0023, "coupling_taken_at": "Al_Hf–Si_Hf(0)", "Sommerfeld_factor_at_300_K": 9.2}}, "hole_capture": {"reaction": "Al_Hf–Si_Hf(0) + h⁺ → Al_Hf–Si_Hf(+1)", "centre": "neutral", "energy_released_eV": {"HSE06": 1.12, "DD-r²SCAN": 1.55, "HISS": 1.67, "r²SCAN": 0.49}, "barrier_rests_on_an_extended_curve_in": "DD-r²SCAN, HISS and r²SCAN", "barrier_on_the_curves_eV": {"HSE06": 0.0, "DD-r²SCAN": 0.02, "HISS": 0.01, "r²SCAN": 0.06}, "Marcus's_barrier_eV": {"HSE06": 0.01, "DD-r²SCAN": 0.0, "HISS": 0.0, "r²SCAN": 0.07}, "emitted_light_eV": {"DD-r²SCAN": 0.28, "HISS": 0.22}, "absorbed_light_that_frees_the_carrier_eV": {"HSE06": 2.59, "DD-r²SCAN": 3.07, "HISS": 3.31, "r²SCAN": 1.57}, "direct_multiphonon_cross_section_at_300_K_cm²": {"HSE06": 9.2e-15, "DD-r²SCAN": 5.3e-15, "HISS": 7e-15, "r²SCAN": 7.6e-16}, "its_range_among_the_hybrids_in_decades": 0.2, "in_HSE06": {"coupling_eV_per_u½Å": 0.019, "coupling_taken_at": "Al_Hf–Si_Hf(+1)", "Sommerfeld_factor_at_300_K": 1.0, "coefficient_at_300_K_cm³_per_s": 6.8e-08, "cross_section_cm²": {"150 K": 1.4e-14, "450 K": 6.6e-15}, "its_activation_energy_near_300_K_eV": -0.02}}, "agreement_between_methods": {"the_level_lies": {"in the gap's lower half": "HSE06, DD-r²SCAN, HISS and r²SCAN"}, "the_lower_barrier_on_the_curves_is": {"the hole's": "HSE06, DD-r²SCAN, HISS and r²SCAN"}, "the_electron's_capture_is": {"inverted": "HSE06, DD-r²SCAN, HISS and r²SCAN"}, "the_hole's_capture_is": {"not inverted": "HSE06 and r²SCAN", "inverted": "DD-r²SCAN and HISS"}, "range_of_λ_among_the_hybrids_as_percent_of_its_mean": 17}, "atoms_in_HSE06": {"orbital_that_takes_the_carrier": "By Löwdin's projections at x = 0.5 and one k-point, which can make like atoms differ, it has 57% on O9 (mostly p), 17% on O2 (mostly p) and 9% on O7 (mostly p), and 1% on the half of the atoms that is furthest from the defect.", "bonds_and_near_distances_that_change_most_Å_from_+1_to_0": ["O2–O9 2.38 → 2.66", "Zr1–O9 2.400 → 2.182", "Zr2–O9 2.285 → 2.080", "O10–Al1 2.310 → 2.145", "Zr3–O2 2.339 → 2.216", "Zr1–O12 2.149 → 2.260", "O2–Zr4 2.451 → 2.343"], "columns": "atom | place at x = 0, in Å from the defect's middle | move to x = 1, in Å | moments at x = 0 and 1, in μB | Bader charges likewise", "nearest_atoms": ["O1 | -2.17 -2.68 -0.74 | 0.00 0.00 -0.03 | 0.01 0.01 | -1.56 -1.56", "O2 | -0.71 -0.46 -1.06 | -0.05 -0.05 -0.18 | 0.21 0.04 | -1.42 -1.51", "O3 | -0.73 -2.09 1.36 | -0.01 -0.05 -0.04 | 0.01 0.01 | -1.55 -1.55", "O4 | -2.55 -0.34 0.94 | 0.02 -0.01 -0.06 | 0.00 0.00 | -1.55 -1.55", "O5 | 0.44 2.66 -0.84 | -0.01 -0.03 0.04 | 0.00 0.00 | -1.49 -1.48", "O6 | 3.05 2.22 -0.81 | -0.02 -0.02 0.01 | 0.00 0.00 | -1.46 -1.44", "O7 | 1.85 2.13 1.64 | 0.06 0.08 0.03 | 0.07 0.00 | -1.43 -1.45", "O9 | 0.18 0.43 0.96 | -0.04 -0.07 0.14 | 0.68 0.00 | -0.97 -1.43", "O10 | 2.66 -0.23 1.17 | -0.01 0.07 -0.03 | 0.00 0.00 | -1.39 -1.42", "O11 | -3.19 0.00 -1.52 | -0.04 0.04 -0.03 | 0.01 0.00 | -1.32 -1.31", "Zr1 | -1.63 1.16 2.36 | 0.10 -0.06 -0.07 | 0.00 0.00 | 2.75 2.74", "Zr2 | 1.07 -1.19 2.31 | -0.05 0.07 -0.03 | 0.00 0.00 | 2.76 2.74", "Zr3 | -1.69 1.08 -2.53 | 0.01 -0.04 0.00 | 0.00 0.00 | 2.76 2.76", "Zr4 | 1.04 -1.22 -2.60 | -0.03 0.01 -0.01 | 0.00 0.00 | 2.75 2.74", "O12 | -2.20 2.13 4.19 | 0.01 0.00 0.01 | 0.00 0.00 | -1.38 -1.38"]}, "curves_in_HSE06": {"columns": "x | Q in u½Å | the cell's energy in eV above its own minimum, of Al_Hf–Si_Hf(+1) | of Al_Hf–Si_Hf(0). Brackets mark a point that the curve leaves out, as one charge's electrons are changing their state there or before it, and a dash one that wasn't obtained.", "points": ["-1.68 | -4.55 | 2.598 | –", "-1.24 | -3.35 | 1.402 | –", "-0.81 | -2.20 | 0.601 | –", "-0.39 | -1.06 | 0.141 | (1.563)", "0.00 | 0.00 | 0.000 | 1.185", "0.25 | 0.68 | 0.057 | 0.688", "0.50 | 1.36 | 0.227 | 0.314", "0.75 | 2.03 | 0.502 | 0.081", "1.00 | 2.71 | 0.859 | 0.000", "1.33 | 3.61 | (1.267) | 0.153", "1.65 | 4.48 | – | 0.617", "1.97 | 5.33 | – | 1.420", "2.28 | 6.18 | – | 2.623"]}, "host_crystal": {"primitive_cell_Å": ["0.0000 5.0511 0.0000", "-0.0077 0.0000 5.0781", "5.2654 0.0000 -0.0080"], "supercell_matrix": [[-2, 1, -1], [1, -2, -1], [-1, -2, 1]], "nearest_image_Å": 12.5, "means_over_directions_in_r²SCAN": {"optical_permittivity": 4.88, "static_permittivity": 23.6, "mean_longitudinal_optical_phonon_meV": 83}, "masses_of_one_band_and_valley_in_HSE06": {"electron": {"density_of_states": 1.8, "harmonic_mean": 1.8}, "hole": {"density_of_states": 2.5, "harmonic_mean": 1.7}}}, "notes_on_the_results": {"notes_with_values_in_HSE06_unless_they_name_another_method": ["The search for starts, in HSE06 or r²SCAN, met a state well under its own lowest Al_Hf–Si_Hf(+1), at this charge or another, in which the host had rearranged further or another defect had formed. That state wasn't taken as a start.", "This Al_Hf–Si_Hf(0) lies 0.35 eV above the lowest that was found at that charge, and so is metastable. The level between the two charges' lowest states is at 0.77 eV from the valence band's edge.", "The search for starts, in HSE06 or r²SCAN, met a state well under its own lowest Al_Hf–Si_Hf(0), at this charge or another, in which the host had rearranged further or another defect had formed. That state wasn't taken as a start.", "In r²SCAN the carrier changes its orbital on the defect between the minima. The curves keep to one orbital, so barriers beyond that change are less sure."]}, "run_times": ["HSE06 relaxation and search for lower electronic states in our DFT code, 4 runs (144 atoms): 39 to 63 s each on one H100.", "HSE06 in our DFT code: both charges' relaxations, the points of both curves, and the searches for lower electronic states (144 atoms): 243 s on one H100.", "HSE06 relaxation of the perfect supercell, and band edges in the primitive cell, in our DFT code (144 atoms): 24 s on one H200.", "HSE06 electron–phonon couplings with the band edges in our DFT code (144 atoms): 185 s on one H100.", "DD-r²SCAN in our DFT code: both charges' relaxations, the points of both curves, and the searches for lower electronic states (144 atoms): 343 s on one H100.", "DD-r²SCAN relaxation of the perfect supercell, and band edges in the primitive cell, in our DFT code (144 atoms): 24 s on one H200.", "HISS in our DFT code: both charges' relaxations, the points of both curves, and the searches for lower electronic states (144 atoms): 400 s on one H100.", "HISS relaxation of the perfect supercell, and band edges in the primitive cell, in our DFT code (144 atoms): 34 s on one H200.", "r²SCAN in our DFT code: both charges' relaxations, the points of both curves, and the searches for lower electronic states (144 atoms): 1,023 s on 32 vCPUs (Intel Xeon 6975P-C).", "r²SCAN relaxation of the perfect supercell, and band edges in the primitive cell, in our DFT code (144 atoms): 17 s on 32 vCPUs (AMD EPYC)."]}